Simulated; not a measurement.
{"formula": "Ba4TiIr2O10", "space_group": "Cmc2_1", "property": "Mössbauer parameters", "of": {"nucleus": "193Ir"}, "method": {"name": "r²SCAN", "program": "dft", "known_error": "These runs use's own PAW data, which differ from the ground state's."}, "notes": ["Spin–orbit coupling is left out, which can move the gradients at and beside Ir. In our tests it moved some heavy elements' by next to nothing, and Bi's in Bi₂Se₃ by over half."], "caution": "The crystal's structure or ground state is in some doubt; see the notes after the results.", "values": {"sites": {"Ir1": {"isomer_shift_mm_per_s": -0.81, "quadrupole_splitting_mm_per_s": 6.33, "Vzz_1e21_V_per_m2": 39.0, "asymmetry": 0.57, "Vzz_axis": "at 56° to its shortest bond (to O)"}, "Ir2": {"isomer_shift_mm_per_s": -0.77, "quadrupole_splitting_mm_per_s": 5.68, "Vzz_1e21_V_per_m2": 36.1, "asymmetry": 0.34, "Vzz_axis": "at 51° to its shortest bond (to O)"}}, "mean_isomer_shift_mm_per_s": -0.79}, "structure": {"cell": {"a": 5.8, "b": 13.322, "c": 13.097}, "sites": [["Ba", "4a", 0, 0.0108, 0], ["Ba", "4a", 0, 0.214, 0.2473], ["Ba", "4a", 0, 0.281, 0.5255], ["Ba", "4a", 0, 0.4878, 0.779], ["Ti", "4a", 0, 0.386, 0.0444], ["Ir", "4a", 0, 0.1274, 0.7404], ["Ir", "4a", 0, 0.2455, 0.8856], ["O", "4a", 0, 0.0185, 0.2316], ["O", "4a", 0, 0.2137, 0.0343], ["O", "4a", 0, 0.2849, 0.7338], ["O", "4a", 0, 0.4802, 0.5352], ["O", "8b", 0.2209, 0.3554, 0.9232], ["O", "8b", 0.2362, 0.1347, 0.8551], ["O", "8b", 0.248, 0.3716, 0.1357]], "relaxed_in": "r²SCAN", "starting_structure": "a guess, made by putting other elements into another crystal's structure, and relaxing or resizing it with learned potentials"}, "ground_state": {"method": "r²SCAN", "program": "dft", "energy_above_hull_meV_per_atom": 0, "magnetic_order": "none"}, "notes_on_the_results": {"notes": ["The parameters are for atoms at rest. Velocities are for the γ ray of 73 keV. The splitting has the sign of eQVzz, for the ground level's tabulated quadrupole moment Q of +751 mb (Stone, IAEA, INDC(NDS)-0833, 2021). A site's number counts its element's sites in the structure's order.", "By Löwdin's projections in the DFT code, Ir1's d orbitals hold 7.03 electrons, and dxy + dx²−y² − (dxz + dyz)/2 − dz² is +0.50, with z along the axis of Vzz; Ir2's d orbitals hold 7.10 electrons, and dxy + dx²−y² − (dxz + dyz)/2 − dz² is +0.59, with z along the axis of Vzz. These counts move charge from anions to cations, so they compare only between sites with like neighbours, and to about 0.03 electron. A positive imbalance makes Vzz more positive, but uneven p orbitals, which aren't counted, often outweigh it.", "The isomer shift is against Ir metal, from the density at the nucleus by a straight line that is fitted to the measured shifts of 7 sites. So few sites make the known error itself unsure, and five of them are complex ions, which we calculated in salts of our own choice.", "The remaining notes are on the crystal's structure and ground state.", "In our tests on compounds of Rh, Ir, Pd, Pt or Au with oxygen or a halogen, so narrow a gap in r²SCAN was typically 45 to 65% narrower than HSE06's, which may itself be too wide."]}, "run_times": {"this_property": ["r²SCAN single point with electric field gradients (34 atoms, 80 k-points): 1.9 min on 4 vCPUs (Intel Xeon).", "r²SCAN single point (34 atoms, 80 k-points): 37 s on 16 vCPUs (AMD EPYC).", "Together these used 18 vCPU-minutes."]}}